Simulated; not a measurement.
{"formula": "LiTlPb2Cl6", "space_group": "R3", "property": "effective masses", "method": {"name": "r²SCAN+rVV10 without spin–orbit coupling or phonons, as the bare bands' conductivity masses, averaged over each edge's carriers at 300 K", "program": "The DFT code and BoltzTraP2 26.3.1", "known_error": "Without spin–orbit coupling, masses in compounds of Tl, Pb, Bi, Po or At can be far off, and in our tests on two lead chalcogenides were about four times the measured ones or more."}, "notes": ["A carrier's mass is the harmonic mean over directions.", "The distance to the next band is the least at one k-point, among the states within 0.1 eV of the edge.", "Spin–orbit coupling on its heavy atoms can change the masses markedly.", "Coordinates of k are in the reciprocal axes of the conventional cell.", "The remaining notes are on the crystal's structure and ground state.", "Without spin–orbit coupling, the gap in r²SCAN+rVV10 of a halide of Tl or Pb is typically about 10% too narrow.", "With spin–orbit coupling a gap in r²SCAN+rVV10 is usually too narrow, so it needn't be nearer the real one than the gap without."], "structure": {"cell": {"a": 7.248, "c": 19.211}, "sites": [["Li", "3a", 0, 0, 0], ["Tl", "3a", 0, 0, 0.4809], ["Pb", "3a", 0, 0, 0.1998], ["Pb", "3a", 0, 0, 0.6842], ["Cl", "9b", 0.0342, 0.3479, 0.5983], ["Cl", "9b", 0.0779, 0.7072, 0.7586]], "relaxed_in": "r²SCAN+rVV10", "starting_structure": "a calculated one from the Alexandria database"}, "values": {"electron_mass_mₑ": 1.5, "electron_masses_by_direction_mₑ": {"in the ab plane": 1.4, "along c": 1.6}, "electron_density_of_states_mass_mₑ": 4.8, "effective_density_of_conduction_states_at_300_K_per_cm3": 2.6e+20, "conduction_bottom_at": "near k = (0.09, 0.12, 0.55)", "distance_to_the_next_conduction_band_eV": 0.14, "hole_mass_mₑ": 1.0, "hole_masses_by_direction_mₑ": {"in the ab plane": 0.87, "along c": 1.5}, "hole_density_of_states_mass_mₑ": 0.95, "effective_density_of_valence_states_at_300_K_per_cm3": 2.3e+19, "valence_top_at": "Γ", "distance_to_the_next_valence_band_eV": 0.37}, "ground_state": {"method": "r²SCAN+rVV10", "program": "dft", "energy_above_hull_meV_per_atom": 90, "magnetic_order": "none"}, "notes_on_the_results": {"notes": ["The conduction band comes within 0.02 eV of its bottom at Γ too."]}, "run_times": {"this_property": ["r²SCAN+rVV10 single point with band energies, 5 runs (10 atoms, 50 k-points): from 10 s (bands at 40 k-points) to 33 s (bands at 320 k-points) on 16 vCPUs (Intel Xeon), summing to 1.9 min.", "r²SCAN+rVV10 single point with band energies (10 atoms, 50 k-points, bands at 1 k-point): 9 s on 4 vCPUs (Intel Xeon).", "BoltzTraP2, band interpolation and Boltzmann transport (10 atoms, 5 bands, 555 irreducible k-points): 5 s on 4 vCPUs (AMD EPYC).", "Together these used 32 vCPU-minutes."]}}